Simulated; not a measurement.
{"formula": "Ac6TcO12", "space_group": "R-3", "property": "effective masses", "method": {"name": "r²SCAN without spin–orbit coupling or phonons, as the bare bands' conductivity masses, averaged over each edge's carriers at 300 K", "program": "The DFT code and BoltzTraP2 26.3.1"}, "notes": ["A carrier's mass is the harmonic mean over directions.", "The distance to the next band is the least at one k-point, among the states within 0.1 eV of the edge.", "A density-of-states mass is that of one band with both spins which would hold as many carriers.", "Spin–orbit coupling on its heavy atoms can change the masses markedly.", "The moments are held in their order, which a real crystal may have lost at 300 K. Another order, even of nearly the same energy, can halve or double a heavy mass.", "Coordinates of k are in the reciprocal axes of the conventional cell.", "The remaining notes are on the crystal's structure and ground state.", "r²SCAN can choose the wrong magnetic order, or give one to a crystal that really has none."], "caution": "Some of these results are doubtful; see the notes after them.", "structure": {"cell": {"a": 10.623, "c": 10.237}, "sites": [["Ac", "18f", 0.0502, 0.2562, 0.6512], ["Tc", "3a", 0, 0, 0], ["O", "18f", 0.0396, 0.1711, 0.8974], ["O", "18f", 0.0409, 0.2291, 0.4064]], "relaxed_in": "r²SCAN", "starting_structure": "a calculated one from the Alexandria database"}, "values": {"electron_mass_mₑ": 16, "electron_masses_by_direction_mₑ": {"in the ab plane": 21, "along c": 10}, "electron_density_of_states_mass_mₑ": 11, "effective_density_of_conduction_states_at_300_K_per_cm3": 8.9e+20, "conduction_bottom_at": "zone-boundary point k = (0, 1, 0.5)", "distance_to_the_next_conduction_band_of_its_spin_eV": 0.0, "distance_to_the_conduction_bottom_of_the_other_spin_eV": 0.4, "hole_mass_mₑ": 4.8, "hole_masses_by_direction_mₑ": {"in the ab plane": 4.4, "along c": 6.1}, "hole_density_of_states_mass_mₑ": 2.6, "effective_density_of_valence_states_at_300_K_per_cm3": 1.1e+20, "valence_top_at": "Γ", "distance_to_the_next_valence_band_of_its_spin_eV": 1.18, "distance_to_the_valence_top_of_the_other_spin_eV": 1.28}, "ground_state": {"method": "r²SCAN", "program": "dft", "energy_above_hull_meV_per_atom": 28, "magnetic_order": "ferromagnetic", "kind_of_order_is_decided_in_this_method": false}, "notes_on_the_results": {"notes": ["Two bands of one spin meet at the conduction bottom, to within 5 meV.", "The gap of these bands, 0.28 eV, is well under HSE06's, 1.55, but HSE06 can overstate the gaps of such compounds, so either may be the nearer.", "The real crystal may be a metal, without these band edges.", "The remaining notes are on the crystal's structure and ground state.", "The magnetic order is undecided, since the lowest states are too close to rank with confidence. The spins lie 7.0 Å or more apart and hardly couple, so they would be paramagnetic at all but the lowest temperatures.", "The gap depends on the order: in r²SCAN and on the same k-points, another state, with opposed spins and no net moment, has a gap that is 0.07 eV wider.", "Without a U, the gap in r²SCAN of a compound with moments on an open d shell can be several times too narrow."], "on_the_method": {"known_error": "We have no test on magnets or on bands as narrow as its electrons' and holes', whose masses depend strongly on the functional, and whose real carriers often hop as small polarons."}}, "run_times": {"this_property": ["r²SCAN single point with band energies, 4 runs (19 atoms, 128 k-points, spin-polarised): from 61 s (bands at 32 k-points) to 3.4 min (bands at 320 k-points) on 16 vCPUs (Intel Xeon), summing to 9.8 min.", "BoltzTraP2, band interpolation and Boltzmann transport (19 atoms, 5 bands, 179 irreducible k-points): 3 s on 4 vCPUs (Intel Xeon).", "Together these used 2.6 vCPU-hours."]}}